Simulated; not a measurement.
{"formula": "(NH4)4P2O7", "space_group": "C2/c", "property": "band gap under pressure", "method": {"name": "r²SCAN+rVV10, from cells of slightly less and more volume with the shape and atoms relaxed, at 0 K", "program": "dft", "known_error": "In our tests of r²SCAN on nine mostly stiff crystals without moments, the gap's dE/d ln V was on average 1.0 eV from the measured one and its dE/dP 7 meV per GPa, though a soft crystal's error per GPa can be many times that."}, "notes": ["Its molecules, chains or layers are only weakly bound to one another, so the modulus, and any slope per GPa, is rough.", "The remaining notes are on the crystal's structure and ground state.", "In a crystal of molecules, the gap in r²SCAN+rVV10 was typically 35 to 45% narrower than by G₀W₀ in our tests."], "values": {"gap_slope_with_pressure_meV_per_GPa": 106, "gap_slope_with_log_volume_eV": -4.4, "least_direct_gap_slope_with_log_volume_eV": -5.14, "hydrostatic_bulk_modulus_GPa": 41.5}, "structure": {"cell": {"a": 11.664, "b": 6.467, "c": 13.618, "beta": 104.81}, "sites": [["N", "8f", 0.07, 0.1816, 0.1011], ["N", "8f", 0.233, 0.3657, 0.621], ["H", "8f", 0.0164, 0.2943, 0.1188], ["H", "8f", 0.0388, 0.0372, 0.1167], ["H", "8f", 0.0597, 0.1914, 0.0226], ["H", "8f", 0.1589, 0.2006, 0.1389], ["H", "8f", 0.1861, 0.3179, 0.6716], ["H", "8f", 0.179, 0.4006, 0.55], ["H", "8f", 0.2101, 0.2541, 0.3872], ["H", "8f", 0.2214, 0.0005, 0.3499], ["P", "8f", 0.0922, 0.3557, 0.8477], ["O", "4e", 0, 0.5385, 0.25], ["O", "8f", 0.0238, 0.1992, 0.8933], ["O", "8f", 0.1311, 0.4579, 0.4164], ["O", "8f", 0.1904, 0.2585, 0.8082]], "relaxed_in": "r²SCAN+rVV10", "starting_structure": "a measured one from the Crystallography Open Database"}, "ground_state": {"method": "r²SCAN+rVV10", "program": "dft", "energy_above_hull_meV_per_atom": 0, "band_gap_eV": 5.24, "magnetic_order": "none"}, "notes_on_the_results": {"notes": ["With 2% less and more volume (steps of 0.02 in ln V), and the shape and atoms relaxed, the pressure changes by +0.85 and −0.81 GPa, which is a bulk modulus of 41.5 GPa. Each 1% of volume changes a by 0.57%, b by 0.14% and c by 0.32%, and the angles too.", "The r²SCAN+rVV10 gap changes by +87 meV when squeezed and by −90 meV when stretched, so dE/d ln V is −4.40 eV and dE/dP is 106.1 meV per GPa.", "The least direct gap changes by +102 meV when squeezed and by −103 meV when stretched, so its dE/d ln V is −5.14 eV and its dE/dP is 123.8 meV per GPa."]}, "run_times": {"this_property": ["r²SCAN+rVV10 relaxation in a fixed cell, 9 runs (58 atoms, 100 k-points): from 14 s (1 step) to 63 s (6 steps) on 16 vCPUs, summing to 5.5 min.", "r²SCAN+rVV10 single point with band energies, 3 runs (58 atoms, 24 k-points): from 8 s (bands at 34 k-points) to 21 s (bands at 45 k-points) on 16 vCPUs, summing to 46 s.", "Together these used 1.7 vCPU-hours."]}}